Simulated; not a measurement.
{"formula": "Ca3Bi2Sb", "space_group": "P6_3/mcm", "property": "Bader charges", "method": {"name": "r²SCAN+rVV10, with Bader's analysis of the density", "program": "our DFT code", "known_error": "In our tests on over 100 crystals, our DFT code's and VASP's mean charges of an element differed by 0.01 e in the median, and by about 0.3 e at most, in perchlorates, where our DFT code's match a calculation with all the electrons."}, "notes": ["A Bader charge is not an oxidation state: in a salt it's usually smaller, and in an alloy it also counts how the atoms share the space.", "Our own script averages the atoms' charges, and gives any maximum of the density on a bond between two like atoms of a non-metal or metalloid to those atoms.", "Electrons between the atoms, as in an electride, count as an atom's unless the density has a maximum there.", "The values leave out spin–orbit coupling."], "values": {"mean_charges_e": {"Ca": 1.4, "Bi": -1.38, "Sb": -1.46}, "mean_basin_volumes_Å3": {"Ca": 16.0, "Bi": 51.5, "Sb": 49.9}}, "structure": {"cell": {"a": 8.415, "c": 6.558}, "sites": [["Ca", "6g", 0.3277, 0, 0.25], ["Bi", "4d", "1/3", "2/3", 0], ["Sb", "2b", 0, 0, 0]], "relaxed_in": "r²SCAN+rVV10", "starting_structure": "a calculated one, made by putting other elements into a structure from the Materials Project or the Crystallography Open Database and relaxing it with the learned potential PET-OMat"}, "ground_state": {"method": "r²SCAN+rVV10", "program": "our DFT code", "energy_above_hull_meV_per_atom": 11, "magnetic_order": "none"}, "run_times": {"this_property": ["Our DFT code, r²SCAN+rVV10 single point with Bader charges (12 atoms, 288 k-points): 12 s on 16 vCPUs (AMD EPYC)."]}}